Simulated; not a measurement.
{"formula": "Lu", "space_group": "P6_3/mmc", "property": "the elastic constants, and the bulk, shear and Young's moduli", "method": {"name": "small strains, starting from the crystal as relaxed in optB86b-vdW", "program": "VASP 6.6.1", "run_in": "optB86b-vdW", "as_run": ["VASP strained the relaxed crystal, in optB86b-vdW."], "in_general": "The cell is strained slightly along each independent direction, its atoms are relaxed, and the elastic constants are read from the stresses, in the ground state's own method and magnetic order. The moduli are Hill's means for a dense polycrystal at 0 K. They say how a perfect crystal gives at first, and nothing of when it yields or breaks. Our DFT code, VASP or ABINIT gives the forces and stresses, and our own scripts fit the constants to them. Outside our DFT code they also relax the atoms, and they correct VASP's stress for its cutoff."}, "notes": ["VASP strained the relaxed crystal, in optB86b-vdW."], "structure": {"cell": {"a": 3.461, "c": 5.377}, "sites": [["Lu", "2c", "1/3", "2/3", 0.25]], "relaxed_in": "optB86b-vdW", "starting_structure": "a measured one from the Crystallography Open Database"}, "values": {"bulk_modulus_in_GPa": 50, "shear_modulus_in_GPa": 35, "Young's_modulus_in_GPa": 84}, "notes_on_the_results": {"notes": ["Elastic constants in GPa (atoms relaxed under strains of about 2%, x along a and y in the plane of a and b): C₁₁ = 97.7, C₁₂ = 29.4, C₁₃ = 24.0, C₃₃ = 102, C₄₄ = 33.0.", "A polycrystal, by Hill's mean: bulk modulus 50.2 GPa, shear modulus 34.6 GPa, Young's modulus 84.4 GPa, Poisson's ratio 0.22."]}, "run_times": {"this_calculation": ["The learned potential PET-OMat, finite-difference Hessian to precondition DFT's relaxation, 4 runs (2 atoms): 1 to 16 s each on 4 vCPUs (Intel Xeon), summing to 31 s.", "VASP, optB86b-vdW relaxation in a fixed cell for the elastic constants, 4 runs (2 atoms, 8,640 k-points): from 67 s (1 step) to 18 min (3 steps) on 16 vCPUs, summing to 33 min.", "Together these used 9.0 vCPU-hours."]}}